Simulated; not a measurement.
{"formula": "NiCoCl4", "space_group": "P2/m", "property": "magnetic ground state among collinear orders", "method": {"name": "r²SCAN+U+rVV10 (U = 2.4 eV on Ni and 2.3 eV on Co)", "program": "dft", "known_error": "On oxides and halides with a U in our tests, it told rightly whether a magnet has a net moment or is an antiferromagnet in 158 of 184, missed measured ordered moments by 0.3 μB on average, and gave an order to 10 of 11 that really have none. Its competing phases and elements may have used any of our builds. Put on one zero, their energies agreed within 0.13 meV per atom in nine of ten, but about one magnetic run in fifty ended in another state."}, "notes": ["The moments are spins alone, and a site's is that within a sphere whose radius is about 0.4 of its atom's shortest bond.", "A label such as Cl1 counts that element's sites, in the structure's order.", "In our tests on five chlorides and bromides, the gap in r²SCAN with a U was up to 1.5 eV too narrow."], "caution": "Some of these results are doubtful; see the notes after them.", "structure": {"cell": {"a": 6.092, "b": 3.507, "c": 6.09, "beta": 109.51}, "sites": [["Ni", "1a", 0, 0, 0], ["Co", "1e", 0.5, 0.5, 0], ["Cl", "2m", 0.2513, 0, 0.7682], ["Cl", "2n", 0.2396, 0.5, 0.2313]], "relaxed_in": "r²SCAN+U+rVV10 (U = 2.4 eV on Ni and 2.3 eV on Co)", "starting_structure": "a calculated one from the Alexandria database"}, "values": {"magnetic_order": "antiferromagnetic", "kind_of_order_is_decided_in_this_method": true, "net_moment_μB_per_formula_unit": 0.0, "site_moments_μB": {"Ni": [1.67, -1.67], "Co": [2.66, -2.66], "Cl1": [0.12, -0.12], "Cl2": [0.13, -0.13]}, "list_of_orders": [{"order": "the ground state's order (spins opposed in none of the Ni–Ni pairs at 3.51 Å, none of the Co–Co pairs at 3.51 Å, none of the Co–Ni pairs at 3.51 Å, half at 6.08 Å and half of the Ni–Ni pairs at 6.09 Å)", "energy_meV_per_magnetic_atom": -1.1}, {"order": "parallel spins", "energy_meV_per_magnetic_atom": 0}, {"order": "spins opposed in none of the Ni–Ni pairs at 3.51 Å, none of the Co–Co pairs at 3.51 Å, half of the Co–Ni pairs at 3.51 Å, half at 6.08 Å and all of the Ni–Ni pairs at 6.09 Å", "energy_meV_per_magnetic_atom": 1.7}, {"order": "spins opposed in all of the Ni–Ni pairs at 3.51 Å, all of the Co–Co pairs at 3.51 Å, half of the Co–Ni pairs at 3.51 Å, half at 6.08 Å and none of the Ni–Ni pairs at 6.09 Å", "energy_meV_per_magnetic_atom": 7.0}, {"order": "Co opposed to Ni (spins opposed in none of the Ni–Ni pairs at 3.51 Å, none of the Co–Co pairs at 3.51 Å, all of the Co–Ni pairs at 3.51 Å, all at 6.08 Å and none of the Ni–Ni pairs at 6.09 Å)", "energy_meV_per_magnetic_atom": 8.6}]}, "ground_state": {"method": "r²SCAN+U+rVV10", "program": "dft", "energy_above_hull_meV_per_atom": 2}, "notes_on_the_results": {"notes": ["By their coarse meshes of k-points, the list's energies can be several meV off.", "Spins are parallel out to 3.51 Å, and opposed in half of the Co–Ni pairs at 6.08 Å and in half of the Co–Co pairs at 6.09 Å. The spins form alternating (001) layers, 5.7 Å apart.", "This is the lowest state found from 17 collinear starts. The list's distances and energies, per Ni or Co atom, are from rougher runs with fewer k-points, on the structure relaxed from parallel spins. With the full k-points, and relaxed only where that promised a gain, this state lies 1.1 meV per Ni or Co atom below parallel spins. Relaxing this order promised next to no gain, so its structure is the one to which the parallel start relaxed. The list leaves out further states, from +1.9 up.", "The electrons with a U may settle in several states, and this is the lowest that a search found in this cell."]}}